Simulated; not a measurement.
{"step": "Ru(acac)2(CO)2* + O* → Ru(acac)2(CO)* + CO2*", "covered_by": "O*, 8 in the cell, or 5.0 a nm²", "abbreviations": {"acac": "acetylacetonate, C5H7O2"}, "face": "Ru(0001)", "about": "Part of a network of reactions for the thermal atomic layer deposition of Ru on itself. The slab was cut from the crystal at rev-vdW-DF2's lattice (a = 2.711, c = 4.276 Å), and is 6.4 Å thick, with its lowest 50% of atoms held. In rev-vdW-DF2's tests of this slab with Cl, CO and an adatom, a finer k-mesh than the energies' moved an energy of adsorption by up to 0.01 eV (0.5%), a wider cell (where the site was the same) by 0.01 eV (0.6%), and more held layers by 0.07 eV (3.3%), where the percentages are of those energies' mean size.", "method": "Plane-wave PAW DFT in our DFT code. rev-vdW-DF2 made the structures and vibrations, from starts that learned potentials proposed, and r²SCAN+rVV10, optB88-vdW and RPBE are single points on those structures. optB88-vdW is close kin to rev-vdW-DF2, so their agreement shows little. RPBE has no dispersion, so it binds large fragments too weakly, to the slab and to each other. A star marks what is adsorbed. Energies are electronic, with no zero-point energy unless they say so. PET-MAD ran with D3 dispersion. The slab is Ru100, with its lowest 50 atoms held, in a cell of 1.59 nm² by 27.5 Å, with a dipole correction. Its k-mesh is 2×2 shifted for structures and 3×3 shifted for energies, which are extrapolated from a Gaussian smearing of 0.2 eV. Each energy had a search for lower electronic states. rev-vdW-DF2's also tested for a magnet, and the other methods have spin only where it found one. In a bond or a structure the slab's atoms are marked (s) and the layer's (l), and z is from the slab's highest atom under the layer alone. Atoms count as bonded within 1.22 times the sum of their covalent radii plus 0.1 Å, and hollows of different stacking aren't told apart. Wavenumbers are with the slab held still, so by the reduced mass the stretch of a bond to one of its atoms is too low, by up to about half where that atom is much the lighter. The layer is held still too, so the stretch of a heavy atom's bond to one of its light atoms can be several times too low. The layer's copies are spectators, and whatever the equation names is added to them. Every structure has that same count, which stay whole on the slab but are arranged anew, and its energy is taken against the layer alone, as its own search arranged it, which needn't be the lowest way. What is added can squeeze the spectators into the rest of a small cell, which can cost more than on a wide face at this coverage. Only a metal atom that is added, bare or in a complex, may bond to spectators, and not if one of its ligands is their like. Any other bond to one counts as another species, and so as another step. Whether such a layer would form, or last at a process's temperature, isn't tested here. Each reactant and product is at its lowest found, in a cell of its own with the whole layer. But Ru(acac)2(CO)2* was sought by landing the free molecule, so a lower form may lie behind a barrier. A path may pass through such a form, and the values still count from the given one.", "the_layer_alone_in_rev-vdW-DF2": {"copies_by_their_bonds": {"O to 3 Ru": 8}}, "search": "The learned potential PET-MAD began 36 scans and 80 guesses with the bonds half made, and refined the lowest. DFT tried 1 of its lowest paths, and a lower one may exist. Moves between sites, of the spectators too, are taken to be faster than the step.", "known_errors": ["Against 15 barriers of small molecules on Ru, Rh, Ir and NiAl, derived from measurements (three are those of functionals that match molecular beams, one of them RPBE), the mean absolute error was 0.41 eV (46% of the mean size) in rev-vdW-DF2, 0.50 (55%) in r²SCAN+rVV10, 0.35 (39%) in optB88-vdW and 0.16 (18%) in RPBE. On average rev-vdW-DF2 put the 7 from the gas 0.56 eV (77%) too low, the 5 splittings on the surface 0.29 eV (31%) too low and the 3 recombinations 0.28 eV (22%) too high. In rev-vdW-DF2, 29 differences between them of over 0.2 eV (0.87 on average) were 58% off, and 86% had the right sign. So rev-vdW-DF2 missed our pass mark (0.2 eV and 25%, with differences under 50% off and 85% right in sign). RPBE met it. Trends between faces are barely tested. No measured case had a halogen, a precursor or a large ligand, or was on Mo or a silicide.", "In all 26 whole reactions that were checked against tabulated enthalpies (of metal halides, carbonyls and RuO₄), all four methods put the way from the gaseous precursor to the film too far uphill, by a mean 1.6 to 1.9 eV a molecule (47% to 57% of the mean size). Their spread doesn't show this error, and how it's shared among the steps is unknown.", "That check is of clean faces. Among spectators only two values were checked, water's binding among O on Ru and CO's barrier to burning among O on Rh (with 0.44 of a layer, against the measured 0.5), and the mean absolute error was 0.18 eV (20% of the mean size) in rev-vdW-DF2, 0.33 (37%) in r²SCAN+rVV10, 0.18 (21%) in optB88-vdW and 0.27 (30%) in RPBE. These are too few for a pass.", "A lower arrangement may exist. A fragment that is no step's reactant has seldom had such a start.", "Of 161 random states and tops on covered faces, a search twice as long from another seed found one lower by over 0.1 eV for 29 (18%), by 1.12 eV at most, and only a higher one for 25. It found one for 1 of the 2 that had none.", "In 14 random cases with no spin in the narrower cells, VASP's r²SCAN+rVV10 gave the saddles' heights over their two ends within 0.008 eV of this program's on average (1.0% of their mean size), and 0.04 eV at worst."], "outcome": "The top is a saddle that was converged on DFT's forces, with a negative curvature along its mode. DFT relaxations from its two sides gave the structures before and after it. Those could stop at 0.05 eV/Å, so either may be a shelf and no true minimum. It's the highest point of a path of several stages, not all of which DFT followed.", "top_above_the_reactants_eV": {"covered": {"rev-vdW-DF2": 1.57, "r²SCAN+rVV10": 1.74, "optB88-vdW": 1.53, "RPBE": 1.61, "range": "0.21 eV, 13% of their mean size (0.21 eV without RPBE)"}}, "rates": {"about": "By transition-state theory, at kT/h over the highest in free energy of the top and the two sides, with no tunnelling, diffusion or count of equivalent paths. Where two fragments meet, a constant is per site, and is to be multiplied by both coverages. The adsorbate's atoms vibrate harmonically on a rigid slab, with imaginary modes and those under 50 cm⁻¹ raised to that, which understates the entropy of what is loosely bound. They leave out the layer's own vibrations and the entropy of its arrangements. The products apart have no energy here, so no rise to them is counted.", "°C": [200, 300, 400], "forward": {"rev-vdW-DF2_zero_point_change_to_the_top_eV": -0.03, "rev-vdW-DF2_prefactor_over_the_top_at_300_°C_per_s": "6.7e+12", "log10_rate_constant_per_s": {"rev-vdW-DF2": [-3.6, -0.7, 1.3], "r²SCAN+rVV10": [-5.4, -2.2, 0.1], "optB88-vdW": [-3.2, -0.4, 1.6], "RPBE": [-4.0, -1.1, 1.0], "range": [2.2, 1.8, 1.5], "range_without_RPBE": [2.2, 1.8, 1.5]}}}, "in_rev-vdW-DF2": {"apart": {"Ru(acac)2(CO)2*": "Ru to 1 Ru; O to 1 Ru (×3); C to 1 Ru (×2); H to 1 Ru", "O*": "O to 3 Ru"}, "along_the_path": {"before": {"eV_against_the_top_on_the_structures_mesh": -1.4, "parting_Ru1–C32_Å": 2.08, "forming_C32–O34_Å": 3.35, "bonded": "Ru to 1 Ru; O to 1 Ru (×3); C to 1 Ru (×2); H to 1 Ru; O to 3 Ru"}, "top": {"eV_against_the_top_on_the_structures_mesh": 0.0, "parting_Ru1–C32_Å": 2.11, "forming_C32–O34_Å": 1.87, "bonded": "Ru to 1 Ru; O to 1 Ru (×3); C to 1 Ru (×3); H to 1 Ru; O to 2 Ru"}, "after": {"eV_against_the_top_on_the_structures_mesh": -0.4, "parting_Ru1–C32_Å": 2.26, "forming_C32–O34_Å": 1.37, "bonded": "Ru to 1 Ru; O to 1 Ru (×4); C to 1 Ru (×2); H to 1 Ru"}}, "at_the_top": {"bonds_to_the_slab_Å": {"Ru1–Ru(s)": [2.93], "O7–Ru(s)": [2.12], "C8–Ru(s)": [2.22], "C10–Ru(s)": [2.53], "H12–Ru(s)": [1.96], "O15–Ru(s)": [2.08], "C32–Ru(s)": [2.02], "O33–Ru(s)": [2.24], "O34–Ru(s)": [1.99, 2.15]}, "own_bonds_Å": {"C2–C6": 1.5, "Ru1–O7": 2.12, "C6–O7": 1.34, "C6–C8": 1.44, "C8–C10": 1.43, "C10–C11": 1.5, "C11–H12": 1.15, "Ru1–O15": 2.15, "C10–O15": 1.35, "C16–C20": 1.51, "Ru1–O21": 2.07, "C20–O21": 1.29, "C20–C22": 1.4, "C22–C24": 1.41, "C24–C25": 1.5, "Ru1–O29": 2.03, "C24–O29": 1.28, "Ru1–C30": 1.85, "C30–O31": 1.15, "Ru1–C32": 2.11, "C32–O33": 1.24}, "bader_charge_e": -1.25, "bader_charges_e": {"Ru1": 1.24, "C2": -0.01, "C6": 0.57, "O7": -1.06, "C8": -0.1, "C10": 0.52, "C11": -0.03, "O15": -1.07, "C16": 0.02, "C20": 0.72, "O21": -1.08, "C22": -0.05, "C24": 0.76, "C25": 0.02, "O29": -1.05, "C30": 1.0, "O31": -1.09, "C32": 0.73, "O33": -1.1, "O34": -0.79}, "work_function_eV": {"the_layer_alone": 5.69, "with_it": 4.5}, "wavenumbers_cm-1": "399i 41 42 51 64 69 84 86 97 102 112 115 130 162 165 190 196 201 208 222 243 245 251 256 258 271 287 290 299 336 345 370 415 423 429 442 454 493 501 517 531 534 542 563 568 605 615 638 650 682 777 811 855 858 924 937 941 964 984 1000 1001 1011 1015 1018 1104 1187 1195 1243 1254 1282 1319 1337 1342 1348 1380 1387 1407 1408 1417 1420 1428 1436 1440 1447 1482 1508 1540 2003 2411 2897 2930 2948 2949 2976 3005 3016 3035 3045 3055 3055 3056 3111", "to_the_nearest_spectators_Å": ["H5–O(l) 2.40", "H27–O(l) 2.52", "H12–O(l) 2.65"], "structure_Å": "Ru1 0.00 0.00 2.75; C2 4.13 0.69 2.84; H3 3.92 0.65 3.92; H4 5.11 0.21 2.67; H5 4.16 1.75 2.56; C6 3.00 -0.05 2.17; O7 1.88 0.67 2.02; C8 3.04 -1.48 2.17; H9 3.94 -1.93 2.59; C10 1.91 -2.34 2.01; C11 2.00 -3.76 2.49; H12 1.65 -4.60 1.79; H13 1.27 -3.90 3.31; H14 3.02 -4.03 2.80; O15 0.64 -1.87 1.92; C16 1.80 -2.04 6.14; H17 2.04 -1.16 6.77; H18 2.73 -2.34 5.63; H19 1.46 -2.86 6.79; C20 0.76 -1.65 5.12; O21 1.16 -0.74 4.30; C22 -0.48 -2.28 5.11; H23 -0.64 -3.06 5.85; C24 -1.57 -1.99 4.26; C25 -2.82 -2.81 4.34; H26 -3.69 -2.20 4.09; H27 -2.75 -3.61 3.58; H28 -2.94 -3.28 5.33; O29 -1.61 -1.06 3.38; C30 -0.27 1.51 3.78; O31 -0.37 2.40 4.50; C32 -1.58 0.99 1.76; O33 -2.79 0.97 2.04; O34 -1.08 2.77 1.53; Ru(s) -0.74 0.55 -0.03; Ru(s) 1.92 0.65 -0.10; Ru(s) 3.24 -1.68 -0.03; Ru(s) 1.90 -4.07 -0.09; Ru(s) 0.54 -1.73 -0.15; Ru(s) -3.46 0.68 -0.08; Ru(s) -2.13 2.98 -0.14; Ru(s) 0.42 2.95 0.01; O(l) 4.60 3.71 1.24; O(l) -2.23 -3.25 1.14; O(l) -0.75 -5.59 1.26"}}, "notes": ["Some of the clean face's values are from a cell of another width.", "The clean face's top is no saddle.", "The two faces' tops are bound in unlike ways, so their difference includes a change of path."], "doubts": ["Some of these results are doubtful; see the notes after them."], "notes_on_the_results": {"doubts": ["Past the top the new bond has formed, but the products are still joined. DFT didn't follow the rest of the way, so the barrier may be too low."]}, "run_times": ["a search for a fragment's layers with the learned potential PET-MAD (137 atoms): 3,325 s on 16 vCPUs (AMD EPYC).", "anneals by molecular dynamics, and relaxations with a learned potential, and not DFT (108 atoms): 91 s on one shared H100.", "relaxations with a learned potential, and not DFT (108 atoms): 1 s on one shared H100.", "rev-vdW-DF2 relaxation of a slab in our DFT code, 4 runs (108 atoms): 76 to 169 s each on 16 vCPUs (AMD EPYC).", "rev-vdW-DF2 single point on a slab in our DFT code, with a search for lower electronic states, 3 runs (108 atoms): 48 to 780 s each on 16 vCPUs (AMD EPYC).", "a search for a fragment's poses with the learned potential PET-MAD (133 atoms): 1,183 s on 16 vCPUs (AMD EPYC).", "a search for a step's saddles with the learned potential PET-MAD, 2 runs (134 to 142 atoms): 6,657 to 7,589 s each on 16 vCPUs (AMD EPYC, Intel Xeon).", "a search for a fragment's poses among spectators with the learned potential PET-MAD (141 atoms): 571 s on 16 vCPUs (Intel Xeon).", "rev-vdW-DF2 search for a saddle and its ends in our DFT code, with the learned potential PET-MAD choosing the steps (142 atoms): 4,050 s on 16 vCPUs (Intel Xeon).", "r²SCAN+rVV10 single point on a slab in our DFT code, with a search for lower electronic states, 2 runs (108 to 142 atoms): 284 to 793 s each on 16 vCPUs (AMD EPYC).", "optB88-vdW single point on a slab in our DFT code, with a search for lower electronic states, 2 runs (108 to 142 atoms): 93 to 776 s each on 16 vCPUs (AMD EPYC, Intel Xeon).", "RPBE single point on a slab in our DFT code, with a search for lower electronic states, 2 runs (108 to 142 atoms): 75 to 170 s each on 16 vCPUs (AMD EPYC, Intel Xeon).", "a run of our DFT code that needed more memory (142 atoms): 697 s on 16 vCPUs (Intel Xeon).", "rev-vdW-DF2 single point on a slab in our DFT code, with a search for lower electronic states (142 atoms): 618 s on 32 vCPUs (AMD EPYC).", "rev-vdW-DF2 force constants of an adsorbate by finite differences in our DFT code, 6 runs (142 atoms): 1,742 to 5,314 s each on 16 vCPUs (AMD EPYC, Intel Xeon)."]}